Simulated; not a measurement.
{"formula": "Ba2ZrS4", "space_group": "I4/mmm", "property": "effective masses", "method": {"name": "r²SCAN+rVV10 without spin–orbit coupling or phonons, as the bare bands' conductivity masses, averaged over each edge's carriers at 300 K", "program": "The DFT code and BoltzTraP2 26.3.1", "known_error": "In our tests against HSE06 with spin–orbit coupling, r²SCAN's mean masses were 8% off for the electrons of 12 semiconductors and 13% off for the holes of nine, which were mostly too light."}, "notes": ["A carrier's mass is the harmonic mean over directions.", "The distance to the next band is the least at one k-point, among the states within 0.1 eV of the edge.", "Values are capped at 50 mₑ. A heavier mass is only rough, and the interpolation's noise can make it far too light.", "Coordinates of k are in the reciprocal axes of the conventional cell."], "caution": "The crystal's structure or ground state is in some doubt; see the notes after the results.", "values": {"electron_mass_mₑ": 0.29, "electron_masses_by_direction_mₑ": {"in the ab plane": 0.2, "along c": "over 50"}, "electron_density_of_states_mass_mₑ": 0.95, "effective_density_of_conduction_states_at_300_K_per_cm3": 2.3e+19, "conduction_bottom_at": "Γ", "distance_to_the_next_conduction_band_eV": 0.92, "hole_mass_mₑ": 1.0, "hole_masses_by_direction_mₑ": {"in the ab plane": 1.7, "along c": 0.56}, "hole_density_of_states_mass_mₑ": 2.2, "effective_density_of_valence_states_at_300_K_per_cm3": 7.9e+19, "valence_top_at": "zone-boundary point k = (0.5, 0.5, 0)", "distance_to_the_next_valence_band_eV": 0.12}, "structure": {"cell": {"a": 4.96, "c": 15.76}, "sites": [["Ba", "4e", 0, 0, 0.3582], ["Zr", "2a", 0, 0, 0], ["S", "4c", 0, 0.5, 0], ["S", "4e", 0, 0, 0.1636]], "relaxed_in": "r²SCAN+rVV10", "starting_structure": "a calculated one from the Materials Project"}, "ground_state": {"method": "r²SCAN+rVV10", "program": "dft", "energy_above_hull_meV_per_atom": 0, "magnetic_order": "none"}, "notes_on_the_results": {"notes": ["Electrons, whose edge lies at Γ: 0.20 mₑ in the ab plane and 670 along c, with a harmonic mean of 0.29. Their density-of-states mass, with all bands and valleys, is 0.95 mₑ. At the edge's own wavevector, the next band lies 1.02 eV higher. Among the states within 0.1 eV of the edge, that vertical distance falls to about 0.92 eV.", "The remaining notes are on the crystal's structure and ground state.", "At its size, the gap in r²SCAN+rVV10 is typically 20 to 40% too narrow, by our tests, and can be under half the real one."]}, "run_times": {"this_property": ["r²SCAN+rVV10 single point with band energies, 2 runs (7 atoms, 147 k-points): 8 s (bands at 1 k-point) and 10 s (bands at 38 k-points) on 4 vCPUs (AMD EPYC).", "r²SCAN+rVV10 single point with band energies, 5 runs (7 atoms, 147 k-points): from 4 s (bands at 252 k-points) to 8 s (bands at 320 k-points) on 16 vCPUs (AMD EPYC), summing to 31 s.", "BoltzTraP2, band interpolation and Boltzmann transport (7 atoms, 4 bands, 685 irreducible k-points): 17 s on 4 vCPUs (Intel Xeon).", "Together these used 11 vCPU-minutes."]}}